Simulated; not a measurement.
{"formula": "Na2UO4", "space_group": "Pbam", "property": "vacancy", "of": {"defect": "U vacancy", "charge": 0}, "method": {"name": "r²SCAN supercell, relaxed in a fixed cell", "program": "dft", "known_error": "In 25 pure metals the vacancy's energy was 0.3 eV from the measured one on average and up to 1.1 eV off, and five vacancies other than O's in compounds with a gap were 0.2 to 1.1 eV too low; no alloy or metallic compound was checked, and of magnetic compounds only two oxides, whose O vacancies were 0.3 and 0.9 eV too high."}, "notes": ["It is in a supercell of 84 atoms that repeats every 11.2 Å.", "In the compound the chemical potential of U is at most its element's, and wherever it is lower, the vacancy costs less by as much.", "Only the neutral defect was calculated, though in a crystal with a gap a charged one may cost less.", "The values leave out spin–orbit coupling.", "The remaining notes are on the crystal's structure and ground state.", "Where empty 5f levels set the gap, that in r²SCAN can be far narrower than a hybrid functional's, and we haven't tested it against measurement.", "With spin–orbit coupling a gap in r²SCAN is usually too narrow, so it needn't be nearer the real one than the gap without."], "caution": "Some of these results are doubtful; see the notes after them.", "values": {"formation_energy_with_its_atom_put_in_its_element_eV": 17.3, "the_same_with_no_atom_moved_eV": 22.87, "element_as": "α-U (space group Cmcm)", "change_of_net_moment_muB": 0.0}, "structure": {"cell": {"a": 5.686, "b": 9.694, "c": 3.51}, "sites": [["Na", "4g", 0.0582, 0.3158, 0], ["U", "2b", 0, 0, 0.5], ["O", "4g", 0.211, 0.0543, 0], ["O", "4h", 0.1459, 0.8216, 0.5]], "relaxed_in": "r²SCAN", "starting_structure": "a calculated one from the Materials Project"}, "ground_state": {"method": "r²SCAN", "program": "dft", "energy_above_hull_meV_per_atom": 0, "magnetic_order": "none"}, "notes_on_the_results": {"notes": ["Those differ slightly, which adds to the error of any difference between the runs, and can by itself fail a check.", "Relaxing moves the nearest atoms: 6 O by between 1.08 Å inwards and 0.53 Å outwards. That counts only the distance from the site, and the whole move is up to 2.41 Å. The distances that shorten by 0.4 Å or more, to under 3.6 Å, are 1 O–O from 3.84 to 1.31 Å, 1 O–O from 2.94 to 1.39 Å, 1 O–U from 4.00 to 3.29 Å, 1 Na–O from 5.16 to 2.97 Å, 1 Na–O from 5.16 to 3.21 Å, 1 Na–O from 4.37 to 3.41 Å and 4 more, which may include new bonds.", "Some of its spins oppose each other, with up to 0.3 μB on one atom. The crystal's gap in r²SCAN is 2.13 eV, and the vacancy leaves 1.0 empty states in it, about 0.6 eV above the valence band, and 1.0 empty states in it, about 1.2 eV above the valence band.", "Many real oxides, nitrides and halides trap a hole on one or two anions beside a cation's vacancy, and a functional without exact exchange tends to spread it. So such a vacancy's empty levels may lie much deeper in the gap, and nothing here shows that it is a shallow acceptor.", "A learned potential (PET-OMat) gave DFT its first guess. It also pushed the atoms around this vacancy to look for other minima, and the lowest that it reached in that way led DFT to the form that counts. Such a search can miss a still lower one. Eight further starting structures for DFT had a new bond or two between the vacancy's anions, or one anion moved into the empty site. Those gave no clearly lower form. Also relaxed: the same site from a starting structure with bonded anions, 0.04 eV higher (its largest move is O's 2.14 Å, its shortest new contact is O–O at 1.33 Å and its highest filled level lies about 1.0 eV above the valence band); the same site from a starting structure with bonded anions, 0.35 eV higher (its largest move is O's 1.67 Å, its shortest new contact is O–O at 1.41 Å and its highest filled level lies about 0.6 eV above the valence band); the same site from a starting structure with an anion in the empty site, 0.54 eV higher (its largest move is O's 2.27 Å and its shortest new contact is O–O at 1.37 Å); the same site from a starting structure with bonded anions, 1.01 eV higher; the same site from a starting structure with bonded anions, 2.06 eV higher; the same site from a starting structure with bonded anions, 3.26 eV higher; the same site from a starting structure with bonded anions, 3.29 eV higher; the same site from the undistorted crystal, 4.15 eV higher."]}, "run_times": {"this_property": ["The learned potential PET-OMat, relaxations of a supercell with a vacancy (83 atoms, 1 defect position): 2.4 min on 16 vCPUs (AMD EPYC).", "r²SCAN relaxation in a fixed cell, 16 runs (4 k-points): from 33 s (84 atoms, 5 steps) to 4.1 min (83 atoms, 26 steps) on 16 vCPUs, summing to 27 min.", "r²SCAN single point, 23 runs (83 atoms): from 28 s (4 k-points, spin-polarised) to 2.0 min (16 k-points, spin-polarised) on 16 vCPUs, summing to 21 min.", "r²SCAN single point, 2 runs (14 atoms): 7 s (24 k-points) and 11 s (96 k-points) on 4 vCPUs (AMD EPYC).", "r²SCAN single point (83 atoms, 4 k-points, spin-polarised): 6.2 min on 16 vCPUs (Intel Xeon).", "Together these used 15 vCPU-hours.", "Its runs, timed or not, include those on the perfect crystal, but not any shared ones behind its element's energy."]}}